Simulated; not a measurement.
{"formula": "LiPaPd2As2", "space_group": "P-3m1", "property": "relaxed structure and formation energy", "method": {"name": "r²SCAN", "program": "dft", "known_error": "On compounds of Pa to Cm in our tests, with or without rVV10, it missed over 50 measured formation enthalpies by 0.07 to 0.08 eV per atom and 147 volumes by 2.2% on average. Its competing phases and elements may have used any of our builds. Put on one zero, their energies agreed within 0.13 meV per atom in nine of ten, but about one magnetic run in fifty ended in another state."}, "notes": ["A learned potential took the relaxation's first steps, and DFT finished it. No distortion of lower symmetry was looked for, except any that an order of spins or orbitals brings, so the crystal may be unstable against one.", "The values with spin–orbit coupling rest on a further run, with no atom moved. All the others leave it out. With Pa to Cm we haven't tested the coupling's effect on the formation energy against measurement, and it can differ much between functionals and between programs.", "The hull is built from a list of measured and predicted phases of these elements, in the same method. Most of those were relaxed by a learned potential and then loosely by DFT, which in a few left the potential's cell as it was.", "In our tests the cohesive energies of 22 transition metals missed by 0.4 eV per atom on average, and a compound carries its elements' errors in proportion.", "In our tests the cohesive energies of Th to Cm missed by up to 1 eV per atom.", "Our list of phases has no other structure of this formula, so none was compared.", "Few compounds of Pa have been made, so a missing competing phase is likelier than usual.", "Protactinium has no stable isotope, so this crystal is radioactive.", "Its two gaps alone don't show whether spin–orbit coupling has inverted the bands.", "With spin–orbit coupling a gap in r²SCAN is usually too narrow, unless the bands are inverted, so it needn't be nearer the real one than the gap without."], "caution": "Some of these results are doubtful; see the notes after them.", "structure": {"cell": {"a": 4.233, "c": 6.672}, "sites": [["Li", "1a", 0, 0, 0], ["Pa", "1b", 0, 0, 0.5], ["Pd", "2d", "1/3", "2/3", 0.1605], ["As", "2d", "1/3", "2/3", 0.7409]], "relaxed_in": "r²SCAN", "before_relaxation": {"source": "a calculated one from the Alexandria database", "space_group": "P-3m1", "cell": {"a": 4.258, "c": 6.676}, "sites": [["Li", "1a", 0, 0, 0], ["Pa", "1b", 0, 0, 0.5], ["Pd", "2d", "1/3", "2/3", 0.1602], ["As", "2d", "1/3", "2/3", 0.74]]}}, "values": {"formation_energy_eV_per_atom": -0.883, "energy_above_hull_meV_per_atom": 0, "cohesive_energy_eV_per_atom": 4.53, "band_gap_eV": 0.37, "gap_is_direct": false, "least_direct_gap_eV": 0.48, "density_g_per_cm3": 9.63, "volume_Å3_per_atom": 17.25, "magnetic_order": "none", "formation_energy_with_spin_orbit_eV_per_atom": -0.884, "band_gap_with_spin_orbit_eV": 0.26, "least_direct_gap_with_spin_orbit_eV": 0.37, "dimensions_of_bonding": 3, "is_polar": false, "nearest_neighbours_Å": {"Pd–As": 2.53, "Li–Pd": 2.67, "Pa–As": 2.93}, "neighbours": {"Li": "6 Pd at 2.67 Å, 6 As at 2.99 Å and 2 Pa at 3.34 Å", "Pa": "6 As at 2.93 Å, 6 Pd at 3.33 Å and 2 Li at 3.34 Å [PaAs₆ octahedron]", "Pd": "4 As (3 at 2.53 and 1 at 2.80 Å), 3 Li at 2.67 Å, 3 Pd at 3.25 Å and 3 Pa at 3.33 Å", "As": "4 Pd (3 at 2.53 and 1 at 2.80 Å), 3 Pa at 2.93 Å and 3 Li at 2.99 Å"}, "lowest_mixture_of_other_formulas": [{"formula": "PaPdAs2", "space_group": "P4/nmm", "share_of_atoms": 0.556, "formation_energy_eV_per_atom": -0.945, "structure_is_by_analogy": true}, {"formula": "LiPaPd6", "space_group": "P4/mmm", "share_of_atoms": 0.222, "formation_energy_eV_per_atom": -0.658, "structure_is_from": "Alexandria"}, {"formula": "Li3As", "space_group": "P6_3/mmc", "share_of_atoms": 0.167, "formation_energy_eV_per_atom": -0.823, "structure_is_from": "the Materials Project"}, {"formula": "LiPd2As", "space_group": "Pnma", "share_of_atoms": 0.056, "formation_energy_eV_per_atom": -0.556, "structure_is_from": "OQMD"}], "energy_above_that_mixture_meV_per_atom": -44}, "notes_on_the_results": {"notes": ["With a gap as narrow as this crystal's, r²SCAN can put the wrong valley lowest, as it does in Ge.", "Through its 6 As, Li shares faces with 2 Pa and 6 Pd, edges with 6 Li, and corners with 12 Pa and 6 Pd. Through its 6 As, Pa shares faces with 2 Li, edges with 6 Pa and 6 Pd, and corners with 12 Li and 12 Pd. Through its 4 As, Pd shares faces with 3 Li, edges with 3 Pa and 3 Pd, and corners with 3 Li, 6 Pa and 6 Pd (Pd–As–Pd 114°).", "The formation energy is relative to bcc Li, tetragonal Pa, fcc Pd (ferromagnetic in r²SCAN, unlike the real metal; the moments lower that metal by about 10 meV per Pd atom) and black As (not its usual form).", "The relaxed crystal is itself among the listed phases, one from Alexandria.", "No moments survive from a start with parallel spins.", "The band gap is indirect, from Γ to A. The least direct gap lies at A.", "In r²SCAN, a gap as narrow as this crystal's is often half the real one, or less."]}, "run_times": {"relaxation_and_ground_state": ["The learned potential PET-MAD, first guess at the structure, which DFT may not use (6 atoms): 13 s on 4 vCPUs (AMD EPYC).", "r²SCAN single point, 4 runs (6 atoms): from 7 s (144 k-points) to 12 s (450 k-points) on 4 vCPUs (Intel Xeon), summing to 40 s.", "r²SCAN relaxation (6 atoms, 240 k-points, 6 steps): 14 s on 4 vCPUs (Intel Xeon).", "r²SCAN single point with band energies, 2 runs (6 atoms, 288 k-points): 9 s (bands at 23 k-points) and 18 s (bands at 173 k-points) on 4 vCPUs (Intel Xeon).", "r²SCAN+SOC single point with band energies (6 atoms, 144 k-points, bands at 10 k-points): 16 s on 4 vCPUs (Intel Xeon).", "r²SCAN+SOC single point with band energies (6 atoms, 144 k-points, with a search for the band edges over many further k-points): 6 s on 16 vCPUs (AMD EPYC).", "Together these used 8.9 vCPU-minutes."]}}